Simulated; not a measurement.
{"series": "on α-cristobalite SiO₂(101) with 4.9 single silanols per nm², at a grafted M–OH: ZrCl₄ binds at O–H and loses Cl as HCl", "what_changes": "the hydroxide or amide that is grafted beneath", "about": "These values are gathered from the members' own records, and the series may have further members that aren't given here. A pair of members is compared in the methods that have both. The methods disagree on it if two put it in opposite orders, each by more than any stated margin, and it's otherwise too close to tell if one is within that margin. Signs are counted likewise. A percentage is null where the mean size is within the margin. Agreement between methods doesn't show that they're right.", "quantities": [{"quantity": "the barrier from the lowest earlier minimum on the surface to the saddle, in eV", "methods_and_checks": [{"for": ["Al(OH)₂", "B(OH)₂", "Ga(OH)₂", "In(OH)₂", "La(OH)₂", "Mg(OH)", "Ta(OH)₄", "Zr(OH)₃"], "about": "Plane-wave PAW DFT on slabs in VASP 6.6.1, with no zero-point terms. A learned potential proposed the structures, r²SCAN+rVV10 converged them, and any other method is a single point on those. This sort of step missed our check against measurements. Against 4 measured apparent activation energies, of silanes with silica's OH and of water with Al–CH₃, with zero-point terms added, r²SCAN+rVV10 was off by 0.27 eV on average (31% of their mean size), and too low in 2. On the same structures the error was 0.26 eV (30%) in HSE06-D3(BJ), 0.28 eV (33%) in rev-vdW-DF2, 0.48 eV (56%) in RPBE. Of 5 differences over 0.3 eV between those cases, r²SCAN+rVV10 had the right sign in 3, and was off by 0.45 eV (55%) on average. One reference was measured in supercritical CO₂, and one is our slope through two measured rates. No barrier of a metal precursor, or on a nitride, was checked. As a rough test of energies, one molecule's ligand exchanges in r²SCAN+rVV10 released this share of a whole cycle's measured heat, which includes the film's condensation: 72% for Al₂O₃. These checks, and any counts of repeated searches, are from calculations in our DFT code, another code. On our DFT code's structures for 81 cases, VASP's barriers and energies differed from that code's by a mean 0.016 eV in r²SCAN+rVV10 (1.4% of their mean size), by 0.009 eV or less in HSE06-D3(BJ) and RPBE (under 1%), and by 0.031 eV in rev-vdW-DF2 (3%). In the 38 quickest of 64 cases that were repeated whole, r²SCAN+rVV10's values differed by a median 0.013 eV (1%). But three of those searches ended with another path or site, and had values up to fourfold, or 1.5 eV, apart. RPBE has no dispersion term, so can put a state that dispersion binds, as it does a large adsorbed molecule, far too high. The methods' agreement is therefore also counted without it."}, {"for": ["Ge(OH)₃", "Si(OH)₃", "Sn(OH)₃", "Y(OH)₂", "Zn(OH)"], "about": "Plane-wave PAW DFT on slabs in VASP 6.6.1, with no zero-point terms. A learned potential proposed the structures, r²SCAN+rVV10 converged them, and any other method is a single point on those. This sort of step missed our check against measurements. Against 4 measured apparent activation energies, of silanes with silica's OH and of water with Al–CH₃, with zero-point terms added, r²SCAN+rVV10 was off by 0.27 eV on average (31% of their mean size), and too low in 2. On the same structures the error was 0.26 eV (30%) in HSE06-D3(BJ), 0.28 eV (33%) in rev-vdW-DF2, 0.48 eV (56%) in RPBE. Of 5 differences over 0.3 eV between those cases, r²SCAN+rVV10 had the right sign in 3, and was off by 0.45 eV (55%) on average. One reference was measured in supercritical CO₂, and one is our slope through two measured rates. No barrier of a metal precursor, or on a nitride, was checked. As a rough test of energies, one molecule's ligand exchanges in r²SCAN+rVV10 released this share of a whole cycle's measured heat, which includes the film's condensation: 72% for Al₂O₃. These checks, and any counts of repeated searches, are from calculations in our DFT code, another code. On our DFT code's structures for 81 cases, VASP's barriers and energies differed from that code's by a mean 0.016 eV in r²SCAN+rVV10 (1.4% of their mean size), by 0.009 eV or less in HSE06-D3(BJ) and RPBE (under 1%), and by 0.031 eV in rev-vdW-DF2 (3%). In the 38 quickest of 64 cases that were repeated whole, r²SCAN+rVV10's values differed by a median 0.013 eV (1%). But three of those searches ended with another path or site, and had values up to fourfold, or 1.5 eV, apart. RPBE has no dispersion term, so can put a state that dispersion binds, as it does a large adsorbed molecule, far too high. The methods' agreement is therefore also counted without it. A value “on a cluster” is a hybrid's on the slab, corrected to the named method on a cluster that is cut from it, and so isn't independent of that hybrid's."}], "agreement": {"margin": 0.03, "all methods but RPBE and ωB97M-V on a cluster": {"on_each_pair's_order": {"agree": 46, "disagree": 0, "too_close_to_tell": 20}}, "all methods": {"on_each_pair's_order": {"agree": 33, "disagree": 11, "too_close_to_tell": 22}}, "HSE06-D3(BJ) against r²SCAN+rVV10": {"on_each_pair's_order": {"agree": 47, "disagree": 0, "too_close_to_tell": 19}, "mean_difference": -0.0025, "mean_absolute_difference_as_percent_of_the_mean_size": 2.7}, "rev-vdW-DF2 against r²SCAN+rVV10": {"on_each_pair's_order": {"agree": 51, "disagree": 0, "too_close_to_tell": 15}, "mean_difference": -0.122, "mean_absolute_difference_as_percent_of_the_mean_size": 11.2}, "RPBE against r²SCAN+rVV10": {"on_each_pair's_order": {"agree": 38, "disagree": 10, "too_close_to_tell": 18}, "mean_difference": -0.23, "mean_absolute_difference_as_percent_of_the_mean_size": 21.0}, "ωB97M-V on a cluster against r²SCAN+rVV10": {"on_each_pair's_order": {"agree": 8, "disagree": 1, "too_close_to_tell": 1}, "mean_difference": 0.11, "mean_absolute_difference_as_percent_of_the_mean_size": 11.3}}}, {"quantity": "the largest rise on the whole way from the reactants to the products, any desorption included, in eV", "methods_and_checks": [{"for": ["Al(OH)₂", "B(OH)₂", "Ga(OH)₂", "In(OH)₂", "La(OH)₂", "Mg(OH)", "Ta(OH)₄", "Zr(OH)₃"], "about": "Plane-wave PAW DFT on slabs in VASP 6.6.1, with no zero-point terms. A learned potential proposed the structures, r²SCAN+rVV10 converged them, and any other method is a single point on those. This sort of step missed our check against measurements. Against 4 measured apparent activation energies, of silanes with silica's OH and of water with Al–CH₃, with zero-point terms added, r²SCAN+rVV10 was off by 0.27 eV on average (31% of their mean size), and too low in 2. On the same structures the error was 0.26 eV (30%) in HSE06-D3(BJ), 0.28 eV (33%) in rev-vdW-DF2, 0.48 eV (56%) in RPBE. Of 5 differences over 0.3 eV between those cases, r²SCAN+rVV10 had the right sign in 3, and was off by 0.45 eV (55%) on average. One reference was measured in supercritical CO₂, and one is our slope through two measured rates. No barrier of a metal precursor, or on a nitride, was checked. As a rough test of energies, one molecule's ligand exchanges in r²SCAN+rVV10 released this share of a whole cycle's measured heat, which includes the film's condensation: 72% for Al₂O₃. These checks, and any counts of repeated searches, are from calculations in our DFT code, another code. On our DFT code's structures for 81 cases, VASP's barriers and energies differed from that code's by a mean 0.016 eV in r²SCAN+rVV10 (1.4% of their mean size), by 0.009 eV or less in HSE06-D3(BJ) and RPBE (under 1%), and by 0.031 eV in rev-vdW-DF2 (3%). In the 38 quickest of 64 cases that were repeated whole, r²SCAN+rVV10's values differed by a median 0.013 eV (1%). But three of those searches ended with another path or site, and had values up to fourfold, or 1.5 eV, apart. RPBE has no dispersion term, so can put a state that dispersion binds, as it does a large adsorbed molecule, far too high. The methods' agreement is therefore also counted without it."}, {"for": ["Ge(OH)₃", "Si(OH)₃", "Sn(OH)₃", "Y(OH)₂", "Zn(OH)"], "about": "Plane-wave PAW DFT on slabs in VASP 6.6.1, with no zero-point terms. A learned potential proposed the structures, r²SCAN+rVV10 converged them, and any other method is a single point on those. This sort of step missed our check against measurements. Against 4 measured apparent activation energies, of silanes with silica's OH and of water with Al–CH₃, with zero-point terms added, r²SCAN+rVV10 was off by 0.27 eV on average (31% of their mean size), and too low in 2. On the same structures the error was 0.26 eV (30%) in HSE06-D3(BJ), 0.28 eV (33%) in rev-vdW-DF2, 0.48 eV (56%) in RPBE. Of 5 differences over 0.3 eV between those cases, r²SCAN+rVV10 had the right sign in 3, and was off by 0.45 eV (55%) on average. One reference was measured in supercritical CO₂, and one is our slope through two measured rates. No barrier of a metal precursor, or on a nitride, was checked. As a rough test of energies, one molecule's ligand exchanges in r²SCAN+rVV10 released this share of a whole cycle's measured heat, which includes the film's condensation: 72% for Al₂O₃. These checks, and any counts of repeated searches, are from calculations in our DFT code, another code. On our DFT code's structures for 81 cases, VASP's barriers and energies differed from that code's by a mean 0.016 eV in r²SCAN+rVV10 (1.4% of their mean size), by 0.009 eV or less in HSE06-D3(BJ) and RPBE (under 1%), and by 0.031 eV in rev-vdW-DF2 (3%). In the 38 quickest of 64 cases that were repeated whole, r²SCAN+rVV10's values differed by a median 0.013 eV (1%). But three of those searches ended with another path or site, and had values up to fourfold, or 1.5 eV, apart. RPBE has no dispersion term, so can put a state that dispersion binds, as it does a large adsorbed molecule, far too high. The methods' agreement is therefore also counted without it. A value “on a cluster” is a hybrid's on the slab, corrected to the named method on a cluster that is cut from it, and so isn't independent of that hybrid's."}], "agreement": {"margin": 0.03, "all methods but RPBE and ωB97M-V on a cluster": {"on_each_pair's_order": {"agree": 67, "disagree": 1, "too_close_to_tell": 10}}, "all methods": {"on_each_pair's_order": {"agree": 51, "disagree": 16, "too_close_to_tell": 11}}, "HSE06-D3(BJ) against r²SCAN+rVV10": {"on_each_pair's_order": {"agree": 67, "disagree": 0, "too_close_to_tell": 11}, "mean_difference": -0.0638, "mean_absolute_difference_as_percent_of_the_mean_size": 4.6}, "rev-vdW-DF2 against r²SCAN+rVV10": {"on_each_pair's_order": {"agree": 70, "disagree": 1, "too_close_to_tell": 7}, "mean_difference": -0.178, "mean_absolute_difference_as_percent_of_the_mean_size": 12.4}, "RPBE against r²SCAN+rVV10": {"on_each_pair's_order": {"agree": 51, "disagree": 14, "too_close_to_tell": 13}, "mean_difference": -0.54, "mean_absolute_difference_as_percent_of_the_mean_size": 37.6}, "ωB97M-V on a cluster against r²SCAN+rVV10": {"on_each_pair's_order": {"agree": 9, "disagree": 0, "too_close_to_tell": 1}, "mean_difference": 0.0, "mean_absolute_difference_as_percent_of_the_mean_size": 2.9}}}, {"quantity": "the saddle's energy from the gas, in eV", "methods_and_checks": [{"for": ["Al(OH)₂", "B(OH)₂", "Ga(OH)₂", "In(OH)₂", "La(OH)₂", "Mg(OH)", "Ta(OH)₄", "Zr(OH)₃"], "about": "Plane-wave PAW DFT on slabs in VASP 6.6.1, with no zero-point terms. A learned potential proposed the structures, r²SCAN+rVV10 converged them, and any other method is a single point on those. This sort of step missed our check against measurements. Against 4 measured apparent activation energies, of silanes with silica's OH and of water with Al–CH₃, with zero-point terms added, r²SCAN+rVV10 was off by 0.27 eV on average (31% of their mean size), and too low in 2. On the same structures the error was 0.26 eV (30%) in HSE06-D3(BJ), 0.28 eV (33%) in rev-vdW-DF2, 0.48 eV (56%) in RPBE. Of 5 differences over 0.3 eV between those cases, r²SCAN+rVV10 had the right sign in 3, and was off by 0.45 eV (55%) on average. One reference was measured in supercritical CO₂, and one is our slope through two measured rates. No barrier of a metal precursor, or on a nitride, was checked. As a rough test of energies, one molecule's ligand exchanges in r²SCAN+rVV10 released this share of a whole cycle's measured heat, which includes the film's condensation: 72% for Al₂O₃. These checks, and any counts of repeated searches, are from calculations in our DFT code, another code. On our DFT code's structures for 81 cases, VASP's barriers and energies differed from that code's by a mean 0.016 eV in r²SCAN+rVV10 (1.4% of their mean size), by 0.009 eV or less in HSE06-D3(BJ) and RPBE (under 1%), and by 0.031 eV in rev-vdW-DF2 (3%). In the 38 quickest of 64 cases that were repeated whole, r²SCAN+rVV10's values differed by a median 0.013 eV (1%). But three of those searches ended with another path or site, and had values up to fourfold, or 1.5 eV, apart. RPBE has no dispersion term, so can put a state that dispersion binds, as it does a large adsorbed molecule, far too high. The methods' agreement is therefore also counted without it."}, {"for": ["Ge(OH)₃", "Si(OH)₃", "Sn(OH)₃", "Y(OH)₂", "Zn(OH)"], "about": "Plane-wave PAW DFT on slabs in VASP 6.6.1, with no zero-point terms. A learned potential proposed the structures, r²SCAN+rVV10 converged them, and any other method is a single point on those. This sort of step missed our check against measurements. Against 4 measured apparent activation energies, of silanes with silica's OH and of water with Al–CH₃, with zero-point terms added, r²SCAN+rVV10 was off by 0.27 eV on average (31% of their mean size), and too low in 2. On the same structures the error was 0.26 eV (30%) in HSE06-D3(BJ), 0.28 eV (33%) in rev-vdW-DF2, 0.48 eV (56%) in RPBE. Of 5 differences over 0.3 eV between those cases, r²SCAN+rVV10 had the right sign in 3, and was off by 0.45 eV (55%) on average. One reference was measured in supercritical CO₂, and one is our slope through two measured rates. No barrier of a metal precursor, or on a nitride, was checked. As a rough test of energies, one molecule's ligand exchanges in r²SCAN+rVV10 released this share of a whole cycle's measured heat, which includes the film's condensation: 72% for Al₂O₃. These checks, and any counts of repeated searches, are from calculations in our DFT code, another code. On our DFT code's structures for 81 cases, VASP's barriers and energies differed from that code's by a mean 0.016 eV in r²SCAN+rVV10 (1.4% of their mean size), by 0.009 eV or less in HSE06-D3(BJ) and RPBE (under 1%), and by 0.031 eV in rev-vdW-DF2 (3%). In the 38 quickest of 64 cases that were repeated whole, r²SCAN+rVV10's values differed by a median 0.013 eV (1%). But three of those searches ended with another path or site, and had values up to fourfold, or 1.5 eV, apart. RPBE has no dispersion term, so can put a state that dispersion binds, as it does a large adsorbed molecule, far too high. The methods' agreement is therefore also counted without it. A value “on a cluster” is a hybrid's on the slab, corrected to the named method on a cluster that is cut from it, and so isn't independent of that hybrid's."}], "agreement": {"margin": 0.03, "all methods but RPBE and ωB97M-V on a cluster": {"on_each_pair's_order": {"agree": 60, "disagree": 0, "too_close_to_tell": 6}}, "all methods": {"on_each_pair's_order": {"agree": 49, "disagree": 9, "too_close_to_tell": 8}}, "HSE06-D3(BJ) against r²SCAN+rVV10": {"on_each_pair's_order": {"agree": 61, "disagree": 0, "too_close_to_tell": 5}, "mean_difference": -0.0283, "mean_absolute_difference_as_percent_of_the_mean_size": 4.7}, "rev-vdW-DF2 against r²SCAN+rVV10": {"on_each_pair's_order": {"agree": 60, "disagree": 0, "too_close_to_tell": 6}, "mean_difference": 0.142, "mean_absolute_difference_as_percent_of_the_mean_size": 18.1}, "RPBE against r²SCAN+rVV10": {"on_each_pair's_order": {"agree": 50, "disagree": 9, "too_close_to_tell": 7}, "mean_difference": 1.17, "mean_absolute_difference_as_percent_of_the_mean_size": 150.1}, "ωB97M-V on a cluster against r²SCAN+rVV10": {"on_each_pair's_order": {"agree": 9, "disagree": 0, "too_close_to_tell": 1}, "mean_difference": -0.092, "mean_absolute_difference_as_percent_of_the_mean_size": 11.8}}}, {"quantity": "the adsorption energy, in eV"}, {"quantity": "the reaction energy, in eV"}]}